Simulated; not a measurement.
{"formula": "HoCrO4", "space_group": "I4_122", "property": "orbital make-up of the electronic states", "method": {"name": "r²SCAN+U (U = 1 eV on Cr), with Löwdin's projections of the states", "program": "our DFT code", "known_error": "In our tests on eleven compounds of Cr to Ni, VASP's U, which acts on other orbitals than our DFT code's, gave the d states 1 to 9 points more of the valence edge, in one made the lowest empty state another band's, and moved the d states' centre up by up to 0.4 eV and the anion's p down by up to 0.6 in the five where those were compared, while another choice of orbitals often changes a share by 10 to 60% of itself."}, "notes": ["Our DFT code projects the states on free atoms' orbitals, made orthogonal by Löwdin's method, and our own script averages over energy, so counts and shares are approximate.", "A shell's centre is the mean energy of the middle 80% of its filled states, over all its element's atoms, and its marks are the means around their 10% and 90% points. Its count includes its share of the bonds, so a formally empty shell has one too.", "What a shell has below the lowest energy that is counted, as in the 2s bands of N, O and F, is left out, so its count can be short.", "Energies are from the valence-band top, and states are counted down to −12 eV. A shell may have gaps between its marks, so its centre is a mean and needn't be a level. Weight in a distant band can pull a mark far out, and the centre too.", "The U lowers the filled states of the shell that it acts on and raises the empty ones, so these figures depend on its size.", "The shares of the highest filled and the lowest empty state are means over any states that are degenerate with them. Those within 0.3 eV can differ, since a flatter band nearby can outweigh that state.", "The rest of the states lies in shells that aren't named, such as most elements' outer s, or in no orbital, as between the atoms. Most metals' empty p shells aren't projected on, so their neighbours' counts and shares take in part of that weight.", "The d shell of Ho is wide enough to take in part of the neighbours' states, so its weight in the filled states can be too high.", "The remaining notes are on the crystal's structure and ground state.", "Ho is calculated as trivalent, with its 4f electrons held in the core, so their moment and levels are left out. Its PAW file is pslibrary's, regenerated with an added f projector that was set by agreement with VASP.", "r²SCAN+U can choose the wrong magnetic order, or give one to a crystal that really has none.", "With a U, an order of the d orbitals can distort a crystal far more than it really does."], "caution": "The crystal's structure or ground state is in some doubt; see the notes after the results.", "structure": {"cell": {"a": 7.074, "c": 6.211}, "sites": [["Ho", "4a", 0, 0, 0], ["Cr", "4b", 0, 0, 0.5], ["O", "16g", 0.0049, 0.6835, 0.925]], "relaxed_in": "r²SCAN+U (U = 1 eV on Cr)", "starting_structure": "a measured one from the Crystallography Open Database"}, "values": {"filled_shells": {"Ho 5d": {"electrons_per_atom": 1.1, "centre_eV": -4.69, "lower_mark_eV": -6.1, "upper_mark_eV": -2.8}, "Cr 3d": {"electrons_per_atom": 3.9, "centre_eV": -4.98, "lower_mark_eV": -6.2, "upper_mark_eV": -1.3}, "O 2p": {"electrons_per_atom": 4.8, "centre_eV": -4.09, "lower_mark_eV": -5.9, "upper_mark_eV": -2.5}}, "shares_within_0.3_eV_of_the_valence_band_top_percent": {"Cr 3d": 48, "O 2p": 44, "Ho 5d": 3, "the rest": 5}, "shares_within_0.3_eV_of_the_conduction_band_bottom_percent": {"Cr 3d": 55, "O 2p": 36, "Ho 5d": 5, "the rest": 4}, "shares_of_the_highest_filled_state_percent": {"O 2p": 49, "Cr 3d": 45, "Ho 5d": 2, "the rest": 4}, "shares_of_the_lowest_empty_state_percent": {"Cr 3d": 57, "O 2p": 31, "Ho 5d": 8, "the rest": 3}, "other_spins_edge_below_the_valence_band_top_eV": 2.09, "other_spins_edge_above_the_conduction_band_bottom_eV": 0.65, "top_and_bottom_have_opposite_spins": false}, "ground_state": {"method": "r²SCAN+U", "program": "our DFT code", "energy_above_hull_meV_per_atom": 0, "magnetic_order_without_4f_moments": "ferromagnetic"}, "notes_on_the_results": {"notes": ["The remaining notes are on the crystal's structure and ground state.", "The crystal's structure is within 0.1 Å of space group I4_1/amd.", "The crystal's relaxation began in space group I4_1/amd with 12 atoms in the primitive cell, and didn't keep that symmetry.", "The electrons with a U may settle in several states, and this is the lowest that a search found in this cell.", "In our tests on oxides of tetravalent or pentavalent Cr, so narrow a gap in r²SCAN with a U was typically a quarter of HSE06's. So it may be several times too narrow, though the only one that we could set against measurement was too wide."]}, "run_times": {"this_property": ["Our DFT code, r²SCAN+U single point with density of states (12 atoms, 6×6×6 k-mesh, 12×12×12 k-mesh for the density of states, spin-polarised): 93 s on 16 vCPUs (AMD EPYC)."]}}